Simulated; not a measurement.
{"material": "ErZn₁₂ on AlGaN₂(10-10)", "family": "contacts to nitride semiconductors", "design": {"semiconductor": "AlGaN2", "face": "(10-10)", "contact": "ErZn12"}, "name": "ErZn₁₂ on AlGaN₂(10-10)", "semiconductor": "AlGaN2", "semiconductor_face": "(10-10)", "contact": "ErZn12", "contact_structure": "relaxed from COD 1524775", "contact_space_group": "I4/mmm", "spin": "none, so any magnetic order is left out", "terminating_element": null, "segregated_element": null, "method": "Periodic cells of alternating semiconductor and contact, each with two interfaces and its own orientation of the contact, which takes the strain. The learned potential PET-MAD chose each cell's endings and arrangement. Our DFT code then relaxed all but the semiconductor's middle in r²SCAN (PAW, 480 eV). A barrier joins r²SCAN's Fermi level to the bulk's HSE06 band edges through the electrostatic potential in that middle, with spin–orbit coupling in the valence edge. It is the named face's, and the interface energy is the mean of that face's and the opposite one's. The interface energy is against the bulk semiconductor and the strained contact, whose strain energy is the learned potential's, at the chemical potentials given, which are in the middle of any range that is left free, and against the pure element for any added atoms. That with no reservoir has each cell at the potentials that favour it least, of those that the two crystals allow with the difference between the two mixed elements held as given. A relaxation has settled once its forces are under 0.12 eV/Å and the next step promises under 0.03 eV, or once they are under 0.35 eV/Å and two steps have gained under 0.03 eV.", "check_against_measurements": {"summary": "This method failed its comparison with measurements on such contacts. Against published electron barriers of 13 contacts on GaN and AlN, it was 1.16 eV off (root mean square), though studies of n-type and p-type layers differ by more than that among themselves. Within one study, the difference between two contacts was 1.00 eV off, which is worse than the 0.42 eV of predicting none. AlGaN₂, BN, most compounds and interface energies are unchecked. That comparison came before the search was made to favour stoichiometric faces, and a rerun of most of its cases was still worse than predicting none. The calculated gaps of GaN and AlN are 3.15 and 5.61 eV, against a measured 3.43 (Liu et al., MRS Proceedings) and 6.02 (Physical Review B 82, 075208, 2010). So these values are this method's, and aren't known to be a real contact's.", "properties": {}}, "known_limit": "Where our DFT code holds a lanthanide's 4f shell in the core, it uses pslibrary's PAW files with an added f projector. That projector was set by agreement with VASP, so a repeat in VASP isn't wholly independent.", "notes": ["with one cell, the barrier is that of the arrangement found, and another search could give a different one", "this face is nonpolar, but the ordered crystal's two sides differ, so the barrier is one side's, and is rough, as the potential's slope in the semiconductor's middle is followed in a straight line to the face", "the 4f electrons of Er are held in the core, as for a trivalent atom", "every interface is clean and at 0 K; the search lets the outer 3 to 4 Å of each crystal mix, which for a reactive metal can take up most or all of the contact, as that may be only 11 Å thick", "the search is short and can miss the lowest arrangement, and the barriers have no image lowering or band bending", "the k-mesh is shifted to leave out the zone's centre, so states at a band's very edge aren't sampled; a negative barrier means that the Fermi level lies in the band, and its size is rough", "VASP supplied the band edges' small steps from the k-mesh to the true extrema, and the spin–orbit shift", "the learned potential was given Y in place of Er", "the two mixed elements' chemical potentials differ as the energies of formation of AlN and GaN do, or as nearly as the contact allows", "in choosing the cells, any more or less N than a stoichiometric face has was priced at whichever end of the semiconductor's range of chemical potentials favours it least", "AlGaN₂ is an ordered crystal, which stands for the alloy with equal parts"], "electron_barrier_eV": 2.12, "hole_barrier_eV": 2.06, "hse06_band_gap_eV": 4.18, "interface_energy_J_per_m2": 1.19, "interface_energy_with_no_reservoir_J_per_m2": 1.61, "values_are": "means over the cells", "cells_without_a_result": 0, "barrier_standard_error_eV": 0.27, "barrier_standard_error_is": "from the 0.27 eV by which such a contact's cells usually scatter", "chemical_potentials_against_the_elements_eV": {"Al": -2.6, "Ga": -0.65, "N": -0.65, "Er": -1.35, "Zn": -0.11}, "cells": [{"contact_face": "(110)", "contact_strains_percent": [2.1, -0.5], "area_angstrom2": 64.1, "formula": "Al32Er6Ga35N68Zn48", "electron_barrier_eV": 2.12, "hole_barrier_eV": 2.06, "interface_energy_J_per_m2": 1.19, "rough_electron_barrier_at_the_opposite_face_eV": 1.98, "k_mesh": [6, 2, 1], "largest_force_eV_per_angstrom": 0.056, "relaxation_settled": true, "thickest_mixed_layer_angstrom": 0.0, "contact_atoms": 54, "contact_atoms_over_3.6_angstrom_from_the_semiconductors": 39, "structure_from_the_learned_potential": {"lattice_angstrom": [[0.0, 5.098, 0.0], [-12.582, 0.0, 0.0], [5.893, 0.96, 36.916]], "species": ["Zn", "Zn", "Zn", "Zn", "Zn", "Zn", "Zn", "Zn", "Zn", "Zn", "Zn", "Zn", "Er", "Er", "Zn", "Zn", "Ga", "Ga", "Ga", "Ga", "N", "N", "N", "N", "N", "N", "N", "N", "Al", "Al", "Al", "Al", "N", "Ga", "Ga", "N", "N", "N", "Ga", "Ga", "Al", "N", "Al", "N", "Al", "N", "Al", "N", "Ga", "N", "Ga", "N", "Ga", "N", "Ga", "N", "Al", "N", "Al", "N", "Al", "N", "Al", "N", "Ga", "N", "Ga", "N", "Ga", "N", "Ga", "N", "Al", "N", "Al", "N", "Al", "N", "Al", "N", "Ga", "N", "Ga", "N", "Ga", "N", "Ga", "N", "Al", "N", "Al", "N", "Al", "N", "Al", "N", "Ga", "N", "Ga", "N", "Ga", "N", "Ga", "N", "Al", "N", "Al", "N", "Al", "N", "Al", "N", "Ga", "N", "Ga", "N", "Ga", "N", "Ga", "N", "Al", "Al", "Al", "N", "Al", "N", "N", "N", "N", "N", "Ga", "N", "Ga", "Ga", "N", "Ga", "Al", "Al", "Al", "N", "N", "N", "N", "Al", "N", "N", "N", "Ga", "Ga", "Ga", "N", "Er", "Er", "Zn", "Zn", "Zn", "Zn", "Zn", "Zn", "Zn", "Zn", "Zn", "Zn", "Zn", "Zn", "Zn", "Zn", "Zn", "Zn", "Zn", "Zn", "Zn", "Zn", "Zn", "Zn", "Zn", "Zn", "Zn", "Zn", "Er", "Er", "Zn", "Zn", "Zn", "Zn", "Zn", "Zn", "Zn", "Zn"], "cartesian_positions_angstrom": [[-6.305, 0.078, -14.886], [-12.583, 0.858, -14.717], [-12.591, 3.348, -14.664], [-6.296, 2.67, -14.203], [-2.147, 4.734, -13.967], [-10.444, 4.723, -13.99], [-8.454, 1.121, -13.94], [-4.14, 1.121, -13.94], [-1.768, 2.267, -13.085], [-10.818, 2.263, -13.093], [-8.497, 3.4, -12.892], [-4.097, 3.394, -12.883], [-6.294, 0.073, -11.741], [-12.581, 4.784, -11.734], [-3.178, 0.235, -11.444], [-9.406, 0.252, -11.453], [-7.661, 2.677, -10.478], [-4.926, 2.671, -10.474], [-1.372, 2.407, -10.476], [-11.217, 2.406, -10.476], [-1.565, 0.512, -10.372], [-11.017, 0.511, -10.372], [-7.86, 0.78, -10.355], [-4.724, 0.774, -10.352], [-1.575, 3.158, -8.684], [-11.008, 3.157, -8.684], [-7.871, 3.289, -8.651], [-4.712, 3.286, -8.649], [-7.872, 0.085, -8.61], [-4.71, 0.083, -8.608], [-10.993, 5.058, -8.602], [-1.587, 5.058, -8.602], [-12.582, 0.538, -7.713], [-9.429, 2.536, -7.742], [-3.154, 2.535, -7.741], [-6.291, 0.636, -7.702], [-3.137, 0.582, -7.693], [-9.444, 0.583, -7.693], [-6.292, 2.595, -7.714], [-0.0, 2.497, -7.712], [-6.29, 0.028, -5.894], [-6.291, 3.231, -5.905], [-3.145, 0.007, -5.888], [-3.144, 3.209, -5.924], [-12.581, -0.0, -5.89], [-12.582, 3.2, -5.921], [-9.435, 0.007, -5.888], [-9.438, 3.209, -5.924], [-7.864, 2.55, -4.994], [-7.864, 0.584, -4.994], [-4.718, 2.55, -4.994], [-4.718, 0.584, -4.994], [-1.573, 2.55, -4.994], [-1.573, 0.584, -4.994], [-11.009, 2.55, -4.994], [-11.009, 0.584, -4.994], [-4.718, 0.012, -3.178], [-4.718, 3.217, -3.178], [-1.573, 0.012, -3.178], [-1.573, 3.217, -3.178], [-11.009, 0.012, -3.178], [-11.009, 3.217, -3.178], [-7.864, 0.012, -3.178], [-7.864, 3.217, -3.178], [-6.291, 2.55, -2.27], [-6.291, 0.584, -2.27], [-3.145, 2.55, -2.27], [-3.145, 0.584, -2.27], [-12.582, 2.55, -2.27], [-12.582, 0.584, -2.27], [-9.436, 2.55, -2.27], [-9.436, 0.584, -2.27], [-3.145, 0.012, -0.454], [-3.145, 3.217, -0.454], [-12.582, 0.012, -0.454], [-12.582, 3.217, -0.454], [-9.436, 0.012, -0.454], [-9.436, 3.217, -0.454], [-6.291, 0.012, -0.454], [-6.291, 3.217, -0.454], [-4.718, 2.55, 0.454], [-4.718, 0.584, 0.454], [-1.573, 2.55, 0.454], [-1.573, 0.584, 0.454], [-11.009, 2.55, 0.454], [-11.009, 0.584, 0.454], [-7.864, 2.55, 0.454], [-7.864, 0.584, 0.454], [-1.573, 0.012, 2.27], [-1.573, 3.217, 2.27], [-11.009, 0.012, 2.27], [-11.009, 3.217, 2.27], [-7.864, 0.012, 2.27], [-7.864, 3.217, 2.27], [-4.718, 0.012, 2.27], [-4.718, 3.217, 2.27], [-3.145, 2.55, 3.178], [-3.145, 0.584, 3.178], [-12.582, 2.55, 3.178], [-12.582, 0.584, 3.178], [-9.436, 2.55, 3.178], [-9.436, 0.584, 3.178], [-6.291, 2.55, 3.178], [-6.291, 0.584, 3.178], [-12.582, 0.012, 4.994], [-12.582, 3.217, 4.994], [-9.436, 0.012, 4.994], [-9.436, 3.217, 4.994], [-6.291, 0.012, 4.994], [-6.291, 3.217, 4.994], [-3.145, 0.012, 4.994], [-3.145, 3.217, 4.994], [-1.576, 2.556, 5.919], [-1.577, 0.585, 5.925], [-11.01, 2.552, 5.901], [-11.011, 0.587, 5.905], [-7.866, 2.552, 5.884], [-7.868, 0.593, 5.873], [-4.712, 2.553, 5.898], [-4.706, 0.589, 5.893], [-7.879, 5.115, 7.659], [-4.674, 5.112, 7.692], [-11.019, 5.112, 7.716], [-4.698, 3.219, 7.724], [-1.58, 5.114, 7.75], [-11.012, 3.215, 7.727], [-7.872, 3.224, 7.709], [-1.591, 3.214, 7.759], [-6.283, 0.605, 8.492], [-9.428, 0.588, 8.594], [-6.291, 2.557, 8.576], [-12.588, 0.592, 8.642], [-0.006, 2.551, 8.64], [-9.435, 2.549, 8.617], [-3.144, 0.581, 8.704], [-3.154, 2.551, 8.693], [-6.289, 5.108, 10.22], [-9.38, 5.119, 10.406], [-12.562, 5.112, 10.453], [-6.328, 3.236, 10.422], [-12.536, 3.23, 10.445], [-3.26, 3.214, 10.531], [-9.41, 3.231, 10.476], [-3.202, 5.107, 10.557], [-7.788, 0.585, 11.213], [-10.95, 0.644, 11.226], [-4.854, 0.576, 11.318], [-10.987, 2.567, 11.312], [-4.819, 2.516, 11.381], [-7.869, 2.534, 11.379], [-1.54, 0.412, 11.495], [-1.587, 2.718, 11.872], [-6.443, 0.248, 12.994], [-10.753, 0.364, 13.133], [-0.962, 0.141, 13.445], [-11.664, 3.216, 13.829], [-7.758, 2.79, 13.945], [-5.026, 2.769, 14.163], [-2.641, 1.572, 14.795], [-2.835, 3.988, 14.639], [-9.225, 4.508, 14.925], [-9.913, 1.805, 14.992], [-4.663, 5.418, 15.392], [-0.111, 1.569, 15.494], [-6.741, 1.589, 15.97], [-6.726, 4.089, 15.951], [-0.375, 4.163, 15.858], [-4.45, 2.87, 16.825], [-10.79, 0.188, 16.868], [-8.851, 2.902, 16.972], [-2.573, 0.128, 16.955], [-1.749, 2.686, 17.464], [-8.113, 0.291, 17.694], [-11.625, 2.734, 17.579], [-5.446, 0.271, 17.842], [-3.495, 1.5, 18.971], [-9.91, 4.072, 19.078], [-9.893, 1.523, 19.034], [-3.513, 4.021, 19.052], [-0.391, 0.173, 18.978], [-6.695, 2.832, 19.081], [-11.708, 2.735, 20.429], [-5.345, 0.299, 20.375], [-1.681, 2.727, 20.4], [-8.033, 0.308, 20.364], [-2.618, 0.057, 21.216], [-8.955, 2.84, 21.197], [-10.78, 0.044, 21.26], [-4.418, 2.815, 21.184]]}, "structure_relaxed_in_r2scan": {"lattice_angstrom": [[0.0, 5.098, 0.0], [-12.582, 0.0, 0.0], [5.906, 1.046, 36.849]], "species": ["Zn", "Zn", "Zn", "Zn", "Zn", "Zn", "Zn", "Zn", "Zn", "Zn", "Zn", "Zn", "Er", "Er", "Zn", "Zn", "Ga", "Ga", "Ga", "Ga", "N", "N", "N", "N", "N", "N", "N", "N", "Al", "Al", "Al", "Al", "N", "Ga", "Ga", "N", "N", "N", "Ga", "Ga", "Al", "N", "Al", "N", "Al", "N", "Al", "N", "Ga", "N", "Ga", "N", "Ga", "N", "Ga", "N", "Al", "N", "Al", "N", "Al", "N", "Al", "N", "Ga", "N", "Ga", "N", "Ga", "N", "Ga", "N", "Al", "N", "Al", "N", "Al", "N", "Al", "N", "Ga", "N", "Ga", "N", "Ga", "N", "Ga", "N", "Al", "N", "Al", "N", "Al", "N", "Al", "N", "Ga", "N", "Ga", "N", "Ga", "N", "Ga", "N", "Al", "N", "Al", "N", "Al", "N", "Al", "N", "Ga", "N", "Ga", "N", "Ga", "N", "Ga", "N", "Al", "Al", "Al", "N", "Al", "N", "N", "N", "N", "N", "Ga", "N", "Ga", "Ga", "N", "Ga", "Al", "Al", "Al", "N", "N", "N", "N", "Al", "N", "N", "N", "Ga", "Ga", "Ga", "N", "Er", "Er", "Zn", "Zn", "Zn", "Zn", "Zn", "Zn", "Zn", "Zn", "Zn", "Zn", "Zn", "Zn", "Zn", "Zn", "Zn", "Zn", "Zn", "Zn", "Zn", "Zn", "Zn", "Zn", "Zn", "Zn", "Zn", "Zn", "Er", "Er", "Zn", "Zn", "Zn", "Zn", "Zn", "Zn", "Zn", "Zn"], "cartesian_positions_angstrom": [[-6.312, 0.027, -14.83], [-12.579, 0.85, -14.635], [-12.588, 3.332, -14.608], [-6.293, 2.609, -14.142], [-2.146, 4.738, -13.945], [-10.443, 4.734, -13.946], [-8.455, 1.127, -13.918], [-4.134, 1.122, -13.905], [-1.786, 2.259, -13.076], [-10.793, 2.25, -13.092], [-8.456, 3.439, -12.908], [-4.123, 3.426, -12.883], [-6.293, 0.065, -11.697], [-12.582, 4.765, -11.696], [-3.191, 0.271, -11.438], [-9.395, 0.254, -11.438], [-7.663, 2.693, -10.48], [-4.937, 2.688, -10.474], [-1.381, 2.421, -10.487], [-11.191, 2.422, -10.488], [-1.562, 0.518, -10.376], [-11.021, 0.516, -10.376], [-7.846, 0.789, -10.344], [-4.741, 0.785, -10.34], [-1.572, 3.159, -8.677], [-11.008, 3.159, -8.675], [-7.876, 3.291, -8.639], [-4.707, 3.289, -8.638], [-7.87, 0.088, -8.606], [-4.713, 0.086, -8.604], [-10.997, 5.06, -8.608], [-1.585, 5.061, -8.608], [-12.582, 0.543, -7.71], [-9.432, 2.539, -7.744], [-3.15, 2.538, -7.745], [-6.292, 0.641, -7.692], [-3.135, 0.586, -7.691], [-9.447, 0.587, -7.691], [-6.292, 2.599, -7.722], [0.001, 2.501, -7.722], [-6.291, 0.028, -5.895], [-6.291, 3.231, -5.902], [-3.146, 0.007, -5.892], [-3.143, 3.209, -5.918], [-12.582, 0.0, -5.896], [-12.582, 3.2, -5.919], [-9.436, 0.007, -5.893], [-9.438, 3.209, -5.917], [-7.864, 2.55, -4.994], [-7.864, 0.584, -4.994], [-4.718, 2.55, -4.994], [-4.718, 0.584, -4.994], [-1.573, 2.55, -4.994], [-1.573, 0.584, -4.994], [-11.009, 2.55, -4.994], [-11.009, 0.584, -4.994], [-4.718, 0.012, -3.178], [-4.718, 3.217, -3.178], [-1.573, 0.012, -3.178], [-1.573, 3.217, -3.178], [-11.009, 0.012, -3.178], [-11.009, 3.217, -3.178], [-7.864, 0.012, -3.178], [-7.864, 3.217, -3.178], [-6.291, 2.55, -2.27], [-6.291, 0.584, -2.27], [-3.145, 2.55, -2.27], [-3.145, 0.584, -2.27], [-12.582, 2.55, -2.27], [-12.582, 0.584, -2.27], [-9.436, 2.55, -2.27], [-9.436, 0.584, -2.27], [-3.145, 0.012, -0.454], [-3.145, 3.217, -0.454], [-12.582, 0.012, -0.454], [-12.582, 3.217, -0.454], [-9.436, 0.012, -0.454], [-9.436, 3.217, -0.454], [-6.291, 0.012, -0.454], [-6.291, 3.217, -0.454], [-4.718, 2.55, 0.454], [-4.718, 0.584, 0.454], [-1.573, 2.55, 0.454], [-1.573, 0.584, 0.454], [-11.009, 2.55, 0.454], [-11.009, 0.584, 0.454], [-7.864, 2.55, 0.454], [-7.864, 0.584, 0.454], [-1.573, 0.012, 2.27], [-1.573, 3.217, 2.27], [-11.009, 0.012, 2.27], [-11.009, 3.217, 2.27], [-7.864, 0.012, 2.27], [-7.864, 3.217, 2.27], [-4.718, 0.012, 2.27], [-4.718, 3.217, 2.27], [-3.145, 2.55, 3.178], [-3.145, 0.584, 3.178], [-12.582, 2.55, 3.178], [-12.582, 0.584, 3.178], [-9.436, 2.55, 3.178], [-9.436, 0.584, 3.178], [-6.291, 2.55, 3.178], [-6.291, 0.584, 3.178], [-12.582, 0.012, 4.994], [-12.582, 3.217, 4.994], [-9.436, 0.012, 4.994], [-9.436, 3.217, 4.994], [-6.291, 0.012, 4.994], [-6.291, 3.217, 4.994], [-3.145, 0.012, 4.994], [-3.145, 3.217, 4.994], [-1.578, 2.554, 5.922], [-1.577, 0.586, 5.918], [-11.01, 2.551, 5.906], [-11.011, 0.588, 5.901], [-7.867, 2.551, 5.894], [-7.869, 0.593, 5.87], [-4.712, 2.552, 5.903], [-4.706, 0.59, 5.888], [-7.886, 5.113, 7.662], [-4.679, 5.111, 7.691], [-11.021, 5.112, 7.719], [-4.706, 3.217, 7.725], [-1.586, 5.113, 7.747], [-11.015, 3.215, 7.727], [-7.879, 3.22, 7.716], [-1.598, 3.214, 7.755], [-6.288, 0.607, 8.477], [-9.433, 0.589, 8.593], [-6.295, 2.555, 8.596], [-12.592, 0.596, 8.627], [-0.01, 2.553, 8.643], [-9.445, 2.547, 8.639], [-3.147, 0.582, 8.689], [-3.162, 2.548, 8.7], [-6.292, 5.105, 10.209], [-9.387, 5.126, 10.419], [-12.569, 5.123, 10.441], [-6.331, 3.237, 10.426], [-12.56, 3.24, 10.438], [-3.26, 3.211, 10.533], [-9.43, 3.234, 10.487], [-3.21, 5.112, 10.55], [-7.786, 0.598, 11.19], [-10.963, 0.654, 11.222], [-4.858, 0.579, 11.288], [-11.014, 2.585, 11.354], [-4.826, 2.524, 11.434], [-7.879, 2.539, 11.389], [-1.547, 0.46, 11.454], [-1.593, 2.706, 11.825], [-6.433, 0.256, 12.937], [-10.802, 0.344, 13.139], [-0.979, 0.141, 13.404], [-11.718, 3.192, 13.814], [-7.78, 2.794, 13.903], [-4.978, 2.768, 14.093], [-2.595, 1.527, 14.812], [-2.713, 3.925, 14.668], [-9.141, 4.594, 14.928], [-9.964, 1.843, 15.025], [-4.632, 5.336, 15.315], [-0.098, 1.579, 15.544], [-6.731, 1.55, 15.889], [-6.699, 4.047, 15.903], [-0.322, 4.166, 15.885], [-4.462, 2.827, 16.798], [-10.762, 0.183, 16.902], [-8.8, 2.904, 16.97], [-2.574, 0.118, 16.963], [-1.739, 2.698, 17.462], [-8.078, 0.289, 17.645], [-11.638, 2.742, 17.649], [-5.44, 0.277, 17.794], [-3.49, 1.51, 18.944], [-9.881, 4.085, 19.068], [-9.85, 1.539, 19.007], [-3.51, 4.029, 19.03], [-0.368, 0.189, 18.975], [-6.67, 2.839, 19.056], [-11.688, 2.745, 20.417], [-5.342, 0.314, 20.337], [-1.668, 2.752, 20.366], [-7.97, 0.333, 20.3], [-2.616, 0.115, 21.171], [-8.916, 2.852, 21.142], [-10.774, 0.099, 21.232], [-4.424, 2.819, 21.117]]}}], "notes_on_the_results": {"notes": ["the search could add or remove atoms at the chemical potentials given, as if from a reservoir, and the interface energy includes what that gained; had the two crystals been their only source, with pure elements left over or the alloy's proportions shifted, the same cells would give 1.61 J/m², or less if those elements reacted in turn"]}, "run_times": ["structure search with the learned potential PET-MAD (189 atoms): 830 s on 16 vCPUs (Intel Xeon).", "r²SCAN relaxation in our DFT code (189 atoms): 752 s on 16 vCPUs (Intel Xeon).", "r²SCAN single point in our DFT code (189 atoms): 1,409 s on 16 vCPUs (Intel Xeon)."]}